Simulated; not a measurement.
{"formula": "La6Co3In", "space_group": "P2_1/m", "property": "electric field gradients and quadrupole couplings", "method": {"name": "r²SCAN", "program": "dft", "known_error": "In our tests on 74 crystals, 83 quadrupole couplings of various elements lay typically 10% from the measured ones, and within 25% four times in five, though small ones can be far off."}, "notes": ["The gradients are for atoms at rest. Vzz is the tensor's principal value of largest size. A coupling is the size of eQVzz/h, for the isotope's tabulated quadrupole moment Q (Stone, IAEA, INDC(NDS)-0833, 2021). A site's number counts its element's sites in the structure's order.", "Spin–orbit coupling is left out, which can move the gradients at and beside In. In our tests it moved some heavy elements' by next to nothing, and Bi's in Bi₂Se₃ by over half.", "The remaining notes are on the crystal's structure and ground state.", "r²SCAN puts the magnetic metals Cr, Fe and Co too low in energy beside many of their compounds, so one that has been made can seem unstable, most of all where that element is among its competing phases."], "structure": {"cell": {"a": 11.748, "b": 3.955, "c": 12.809, "beta": 106.28}, "sites": [["La", "2e", 0.0171, 0.25, 0.3904], ["La", "2e", 0.1019, 0.25, 0.9391], ["La", "2e", 0.333, 0.25, 0.5301], ["La", "2e", 0.5865, 0.25, 0.9171], ["La", "2e", 0.7111, 0.25, 0.2136], ["La", "2e", 0.8042, 0.25, 0.7484], ["Co", "2e", 0.0251, 0.25, 0.1626], ["Co", "2e", 0.3437, 0.25, 0.9215], ["Co", "2e", 0.8298, 0.25, 0.5177], ["In", "2e", 0.4501, 0.25, 0.3077]], "relaxed_in": "r²SCAN", "starting_structure": "a calculated one from the Alexandria database"}, "values": {"sites": {"La1": {"Vzz_1e21_V_per_m2": -4.71, "asymmetry": 0.21, "isotope": "139La", "quadrupole_coupling_size_MHz": 23.4, "highest_NQR_line_MHz": 5.0}, "La2": {"Vzz_1e21_V_per_m2": -10.1, "asymmetry": 0.56, "isotope": "139La", "quadrupole_coupling_size_MHz": 50.5, "highest_NQR_line_MHz": 10.5}, "La3": {"Vzz_1e21_V_per_m2": -2.27, "asymmetry": 0.32, "isotope": "139La", "quadrupole_coupling_size_MHz": 11.3, "highest_NQR_line_MHz": 2.4}, "La4": {"Vzz_1e21_V_per_m2": 6.89, "asymmetry": 0.21, "isotope": "139La", "quadrupole_coupling_size_MHz": 34.3, "highest_NQR_line_MHz": 7.32}, "La5": {"Vzz_1e21_V_per_m2": -9.43, "asymmetry": 0.5, "isotope": "139La", "quadrupole_coupling_size_MHz": 47.0, "highest_NQR_line_MHz": 9.8}, "La6": {"Vzz_1e21_V_per_m2": 5.43, "asymmetry": 0.22, "isotope": "139La", "quadrupole_coupling_size_MHz": 27.1, "highest_NQR_line_MHz": 5.77}, "Co1": {"Vzz_1e21_V_per_m2": -6.87, "asymmetry": 0.3, "isotope": "59Co", "quadrupole_coupling_size_MHz": 69.8, "highest_NQR_line_MHz": 14.8}, "Co2": {"Vzz_1e21_V_per_m2": -5.35, "asymmetry": 0.7, "isotope": "59Co", "quadrupole_coupling_size_MHz": 54.3, "highest_NQR_line_MHz": 11.0}, "Co3": {"Vzz_1e21_V_per_m2": -7.83, "asymmetry": 0.3, "isotope": "59Co", "quadrupole_coupling_size_MHz": 79.5, "highest_NQR_line_MHz": 16.9}, "In": {"Vzz_1e21_V_per_m2": 15.0, "asymmetry": 0.34, "Vzz_axis": "along b", "isotope": "115In", "quadrupole_coupling_size_MHz": 281, "highest_NQR_line_MHz": 46.4}}}, "ground_state": {"method": "r²SCAN", "program": "dft", "energy_above_hull_meV_per_atom": 151, "magnetic_order": "none"}, "notes_on_the_results": {"notes": ["By Löwdin's projections, In's p orbital along the axis of Vzz holds 0.62 electrons, and the two across it 0.83 each on average. These counts move charge from anions to cations, so they compare only between sites with like neighbours, and to about 0.03 electron. In our tests such counts followed large changes of a gradient, but not always those of about 10%.", "At La1, La2, La3, La4, La5, La6, Co1, Co2 and Co3, a coarser mesh of k-points may change the gradient by up to a quarter, or by 0.04 × 10²¹ V/m² where it is small."]}, "run_times": {"this_property": ["r²SCAN single point with electric field gradients, 2 runs (20 atoms): 70 s (160 k-points) and 2.5 min (330 k-points) on 16 vCPUs (Intel Xeon).", "r²SCAN single point (20 atoms, 160 k-points): 1.9 min on 16 vCPUs (Intel Xeon).", "Together these used 88 vCPU-minutes."]}}